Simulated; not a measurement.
{"step": "Al(CH3O)I2* → Al(CH3O)I* + I*", "face": "Al₃Ta(110)", "about": "Part of a network of reactions for the thermal atomic layer deposition of Al3Ta on itself. The slab was cut from the crystal at rev-vdW-DF2's lattice (a = 3.846, c = 8.550 Å), and is 8.1 Å thick, with its lowest 57% of atoms held and Al outermost. In rev-vdW-DF2 it had the lowest surface energy of 23 endings of 9 low-index faces that aren't polar, each in its smallest cell, at chemical potentials midway between those of the film's equilibria with its two neighbouring solids. In rev-vdW-DF2's tests of this slab with Cl, CO and an adatom, a finer k-mesh than the energies' moved an energy of adsorption by up to 0.01 eV (0.7%), a wider cell (where the site was the same) by 0.01 eV (0.6%), and more held layers by 0.04 eV (2.3%), where the percentages are of those energies' mean size.", "method": "Plane-wave PAW DFT in our DFT code. rev-vdW-DF2 made the structures and vibrations, from starts that learned potentials proposed, and r²SCAN+rVV10, optB88-vdW and RPBE are single points on those structures. optB88-vdW is close kin to rev-vdW-DF2, so their agreement shows little, and RPBE has no dispersion, so it binds large fragments too weakly. A star marks what is adsorbed. Each fragment is alone in its cell on a clean face, where a film that grows is crowded and rough. Energies are electronic, with no zero-point energy unless they say so. The slab is Al66Ta18, with its lowest 48 atoms held, in a cell of 1.40 nm² by 25 Å, with a dipole correction. Its k-mesh is 2×2 shifted for structures and 3×3 for energies, which are extrapolated from a Gaussian smearing of 0.2 eV. Each energy had a search for lower electronic states. rev-vdW-DF2's also tested for a magnet, and the other methods have spin only where it found one. Wavenumbers are with the slab held still, so by the reduced mass the stretch of a bond to one of its atoms is too low, by up to about half where that atom is much the lighter. Reactants and products are each at their lowest found, and apart, from runs that aren't among those timed here. Free molecules and solids were relaxed in rev-vdW-DF2 too, in cells and meshes of their own, and each method has one cutoff for them and the slab. Atoms count as bonded within 1.22 times the sum of their covalent radii plus 0.1 Å, and hollows of different stacking aren't told apart.", "search": "The learned potential PET-MAD began 18 scans and 40 guesses with the bonds half made, and refined the lowest, which it also tried at 24 other places. Another learned potential climbed from 32 copies of the lowest tops. DFT tried 4 of the lowest paths, and a lower one may exist. Moves between sites and conformers are taken to be faster than the step. One calculator jumped between all these structures, which is the likely cause of any warning on its trajectory's energy.", "known_errors": ["Against 15 barriers of small molecules on Ru, Rh, Ir and NiAl, derived from measurements (three are those of functionals that match molecular beams, one of them RPBE), the mean absolute error was 0.41 eV (46% of the mean size) in rev-vdW-DF2, 0.50 (55%) in r²SCAN+rVV10, 0.35 (39%) in optB88-vdW and 0.16 (18%) in RPBE. On average rev-vdW-DF2 put the 7 from the gas 0.56 eV (77%) too low, the 5 splittings on the surface 0.29 eV (31%) too low and the 3 recombinations 0.28 eV (22%) too high. In rev-vdW-DF2, 29 differences between them of over 0.2 eV (0.87 on average) were 58% off, and 86% had the right sign. So rev-vdW-DF2 missed our pass mark (0.2 eV and 25%, with differences under 50% off and 85% right in sign). RPBE met it. Trends between faces are barely tested. No measured case had a halogen, a precursor or a large ligand, or was on Mo or a silicide.", "In all 26 whole reactions that were checked against tabulated enthalpies (of metal halides, carbonyls and RuO₄), all four methods put the way from the gaseous precursor to the film too far uphill, by a mean 1.6 to 1.9 eV a molecule (47% to 57% of the mean size). Their spread doesn't show this error, and how it's shared among the steps is unknown.", "A random 162 steps were searched again on PET-MAD alone, about three times as hard and from another seed. In rev-vdW-DF2 its top was over 0.1 eV lower (about 14% of a typical barrier) in 24, and that much higher in 11. Only 10 of the lower ones were converged saddles that lead to the products, and those were at most 0.5 eV lower.", "As a test of the program alone, VASP made r²SCAN+rVV10 single points on the same structures for 1099 steps of smaller fragments without spin. Its barriers differed from our DFT code's by a mean 0.004 eV (0.6% of their mean size), and by at most 0.03."], "outcome": "The top is a saddle that was converged on DFT's forces, with a negative curvature along its mode. DFT relaxations from its two sides gave the structures before and after it. Those could stop at 0.05 eV/Å, so either may be a shelf and no true minimum.", "top_above_the_reactants_eV": {"rev-vdW-DF2": 0.47, "r²SCAN+rVV10": 0.54, "optB88-vdW": 0.44, "RPBE": 0.36, "range": "0.18 eV, 40% of their mean size (0.10 eV without RPBE)"}, "top_above_the_free_molecule_eV": {"rev-vdW-DF2": -2.61, "r²SCAN+rVV10": -2.72, "optB88-vdW": -2.64, "RPBE": -1.58, "range": "1.14 eV, 48% of their mean size (0.11 eV without RPBE)", "signs": "agree"}, "reaction_energy_eV": {"rev-vdW-DF2": 0.47, "r²SCAN+rVV10": 0.53, "optB88-vdW": 0.47, "RPBE": 0.31, "range": "0.22 eV, 49% of their mean size (0.06 eV without RPBE)", "signs": "agree"}, "rates": {"about": "By transition-state theory, at kT/h over the highest in free energy of the top and the two sides, with no tunnelling, diffusion or count of equivalent paths. Where two fragments meet, a constant is per site, and is to be multiplied by both coverages. The adsorbate's atoms vibrate harmonically on a rigid slab, with imaginary modes and those under 50 cm⁻¹ raised to that, which understates the entropy of what is loosely bound.", "°C": [200, 300, 400], "forward": {"rev-vdW-DF2_zero_point_change_to_the_top_eV": -0.01, "rev-vdW-DF2_prefactor_over_the_top_at_300_°C_per_s": "2.4e+12", "log10_rate_constant_per_s": {"rev-vdW-DF2": [7.4, 8.3, 8.9], "r²SCAN+rVV10": [6.7, 7.7, 8.4], "optB88-vdW": [7.8, 8.6, 9.2], "RPBE": [8.6, 9.3, 9.8], "range": [1.9, 1.6, 1.4], "range_without_RPBE": [1.1, 0.9, 0.8]}}, "backward": {"rev-vdW-DF2_zero_point_change_to_the_top_eV": 0.0, "rev-vdW-DF2_prefactor_over_the_top_at_300_°C_per_s": "1.0e+12", "log10_rate_constant_per_s": {"rev-vdW-DF2": [12.0, 12.0, 12.0], "r²SCAN+rVV10": [11.9, 11.9, 11.9], "optB88-vdW": [12.4, 12.3, 12.3], "RPBE": [11.5, 11.6, 11.7], "range": [0.9, 0.7, 0.6], "range_without_RPBE": [0.5, 0.4, 0.4]}}, "from_the_gas": {"about": "Of an ideal gas that is trapped at every collision, and then either leaves or takes this step, on 15 sites a nm².", "collisions_per_site_and_s_at_10_Pa": [4600.0, 4200.0, 3800.0], "log10_chance_per_collision": {"rev-vdW-DF2": [0.0, 0.0, 0.0], "r²SCAN+rVV10": [0.0, 0.0, 0.0], "optB88-vdW": [0.0, 0.0, 0.0], "RPBE": [0.0, 0.0, 0.0], "range": [0.0, 0.0, 0.0], "range_without_RPBE": [0.0, 0.0, 0.0]}}}, "in_rev-vdW-DF2": {"apart": {"Al(CH3O)I2*": "Al to 4 Al and 1 Ta; O to 1 Al; I to 1 Al (×2)", "Al(CH3O)I*": "Al to 4 Al and 1 Ta; O to 1 Al", "I*": "I to 2 Al"}, "along_the_path": {"before": {"eV_against_the_top_on_the_structures_mesh": -0.45, "parting_Al1–I8_Å": 2.71, "bonded": "Al to 4 Al and 1 Ta; O to 1 Al; I to 1 Al"}, "top": {"eV_against_the_top_on_the_structures_mesh": 0.0, "parting_Al1–I8_Å": 5.0, "bonded": "Al to 4 Al and 1 Ta; O to 1 Al; I to 1 Al"}, "after": {"eV_against_the_top_on_the_structures_mesh": -0.1, "parting_Al1–I8_Å": 5.95, "bonded": "Al to 4 Al and 1 Ta; O to 1 Al; I to 2 Al"}}, "at_the_top": {"bonds_to_the_slab_Å": {"Al1–Ta(s)": [2.62], "Al1–Al(s)": [2.78, 2.93, 2.98, 3.05], "O6–Al(s)": [1.94], "I8–Al(s)": [2.63]}, "own_bonds_Å": {"C2–H3": 1.1, "C2–H4": 1.1, "C2–H5": 1.1, "Al1–O6": 1.83, "C2–O6": 1.45, "Al1–I7": 2.54}, "bader_charge_e": -1.06, "bader_charges_e": {"Al1": 1.28, "C2": 0.44, "H3": 0.03, "H4": 0.04, "H5": 0.03, "O6": -1.47, "I7": -0.7, "I8": -0.72}, "work_function_eV": {"clean": 4.01, "with_it": 4.27}, "d_band_centre_of_the_bonded_atoms_when_clean_eV": 0.47, "largest_move_of_a_slab_atom_Å": 0.19, "wavenumbers_cm-1": "17i 17 26 27 59 84 85 113 121 137 187 207 350 404 517 985 1133 1153 1422 1439 1443 2936 3014 3035", "structure_Å": "Al1 0.00 0.00 1.37; C2 1.84 1.62 3.10; H3 2.81 1.10 3.01; H4 1.29 1.23 3.97; H5 2.01 2.70 3.22; O6 1.05 1.40 1.91; I7 -1.09 -1.19 3.33; I8 4.25 -2.21 2.80; Ta(s) -0.11 -0.10 -1.24; Al(s) -1.51 2.06 -0.06; Al(s) 1.27 -2.29 -0.05; Al(s) 1.34 2.09 0.13; Al(s) -1.50 -2.27 0.00; Al(s) 3.98 -2.22 0.18"}}, "notes": ["No barrier was sought between the gas and its adsorbed state.", "In optB88-vdW the top lies below the reactants or the products, so the barrier is only the rise to the higher of those."], "run_times": ["a search for a fragment's poses with the learned potential PET-MAD (92 atoms): 665 s on 16 vCPUs (Intel Xeon).", "a search for a step's saddles with the learned potential PET-MAD (92 atoms): 1,023 s on 16 vCPUs (AMD EPYC).", "rev-vdW-DF2 search for a saddle and its ends in our DFT code, with the learned potential PET-MAD choosing the steps, 2 runs (92 atoms): 949 to 1,029 s each on 16 vCPUs (Intel Xeon).", "rev-vdW-DF2 relaxation of a slab in our DFT code (84 atoms): 35 s on 16 vCPUs (AMD EPYC).", "rev-vdW-DF2 single point on a slab in our DFT code, with a search for lower electronic states, 3 runs (84 to 92 atoms): 18 to 243 s each on 16 vCPUs (AMD EPYC).", "r²SCAN+rVV10 single point on a slab in our DFT code, with a search for lower electronic states, 2 runs (84 to 92 atoms): 126 to 483 s each on 16 vCPUs (AMD EPYC, Intel Xeon).", "optB88-vdW single point on a slab in our DFT code, with a search for lower electronic states, 2 runs (84 to 92 atoms): 29 to 154 s each on 16 vCPUs (AMD EPYC, Intel Xeon).", "RPBE single point on a slab in our DFT code, with a search for lower electronic states, 2 runs (84 to 92 atoms): 28 to 37 s each on 16 vCPUs (AMD EPYC).", "searches for saddles and their ends with a learned potential, and not DFT (92 atoms): 8 s on one shared H100.", "rev-vdW-DF2 force constants of an adsorbate by finite differences in our DFT code, 2 runs (92 atoms): 603 to 1,505 s each on 16 vCPUs (AMD EPYC, Intel Xeon)."]}